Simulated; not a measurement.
{"formula": "Mg4Te3Se", "space_group": "R3m", "property": "lattice thermal conductivity", "of": {"temperature_K": 300}, "method": {"name": "the phonons' Boltzmann equation with three-phonon, four-phonon and isotope scattering, and wave-like tunnelling between branches, on forces from r²SCAN+rVV10", "program": "The DFT code, phono3py 4.13 and FourPhonon 1.3, with our own scripts for the force constants", "known_error": "In our test of r²SCAN near 300 K on 44 crystals that are bonded in three dimensions, it lay typically 13% above single crystals' measured values and 50% above polycrystals', and one in ten was off by a factor of 2."}, "notes": ["Te and Se are ordered here on sites with like surroundings, over which a real sample may mix them at random. The conductivity is the ordered model's. Scattering by disorder is left out, so the disordered alloy's may be several times lower, above all where it mixes unlike masses.", "The conductivity is a mean over directions, for the perfect lattice as it is at 0 K, whether or not that survives to this temperature.", "The force constants were fitted to the forces in 170 randomly displaced supercells, with Born charges found by perturbation theory with r²SCAN.", "The strongest bonds set the cubic forces' share, which says little of a loosely held atom.", "The carriers' medians are weighted by the heat that each mode carries, and that of the free path needn't be the product of the other two. These medians follow whichever modes still carry the heat, so more scattering can raise them.", "Branches are counted from the lowest at each wavevector.", "The phonons' mesh has 1,521 wavevectors, and a listed mode's share of the heat is that of all its equivalent wavevectors together. The modes nearest Γ also stand for the longer waves that the mesh misses, so their shares, and those of the lowest frequencies, depend on the mesh. The four-phonon rates are sampled at random, so the lifetime and share of a mode that is scattered mostly that way can be far off.", "Tunnelling between branches is in the conductivity, and is left out of the shares of the heat and of the medians.", "The grains' walls are taken to scatter every phonon. The values by axis within one grain have the bulk crystal's tunnelling.", "An element's sites are numbered in the order in which the structure lists them.", "Wavevectors q are in the reciprocal axes of the conventional cell.", "The values leave out spin–orbit coupling.", "The remaining notes are on the crystal's structure and ground state.", "The gap in r²SCAN+rVV10 is typically 20 to 30% too narrow, by our tests.", "With spin–orbit coupling a gap in r²SCAN+rVV10 is usually too narrow, so it needn't be nearer the real one than the gap without."], "caution": "The crystal's structure or ground state is in some doubt; see the notes after the results.", "values": {"conductivity_W_per_m_K": 9.2, "conductivity_by_axis_W_per_m_K": {"a": 9.9, "b": 9.9, "c": 7.9}, "isotopically_pure_conductivity_W_per_m_K": 9.7, "conductivity_in_100_nm_grains_W_per_m_K": 4.8, "conductivity_by_axis_within_one_100_nm_grain_W_per_m_K": {"a": 5.4, "b": 5.4, "c": 3.5}, "frequency_below_which_heat_is_carried_in_100_nm_grains_cm-1": {"50%": 52, "90%": 93}, "percent_of_heat_by_the_lowest_three_branches_in_100_nm_grains": 40, "lattice_thermal_diffusivity_mm2_per_s": 7.5, "isochoric_heat_capacity_MJ_per_m3_K": 1.23, "heat_carriers": {"median_free_path_nm": 83, "median_speed_km_per_s": 2.0, "median_lifetime_ps": 40, "percent_of_heat_capacity_that_carries_half_the_heat": 2.0}, "frequency_below_which_heat_is_carried_cm-1": {"50%": 38, "90%": 79}, "percent_of_heat_by_frequency_cm-1": {"0 to 20": 18, "20 to 30": 18, "30 to 40": 17, "40 to 50": 13, "50 to 60": 11, "60 to 70": 9, "70 to 80": 6, "80 to 90": 4, "90 to 100": 2, "over 100": 4}, "percent_of_heat_by_branch": {"1": 17, "2": 22, "3": 17, "4": 7, "5": 8, "6": 6, "7 to 24": 23}, "modes_that_carry_the_most_heat": [{"branch": 3, "at": "q = (1/13, 0, 0)", "equivalent_wavevectors": 6, "frequency_cm-1": 28, "speed_km_per_s": 4.2, "lifetime_ps": 91, "percent_of_heat": 2.5}, {"branch": 3, "at": "q = (0, 1/13, 1/3)", "equivalent_wavevectors": 6, "frequency_cm-1": 27, "speed_km_per_s": 3.8, "lifetime_ps": 110, "percent_of_heat": 2.3}, {"branch": 2, "at": "q = (1/13, 0, 0)", "equivalent_wavevectors": 6, "frequency_cm-1": 14, "speed_km_per_s": 2.0, "lifetime_ps": 330, "percent_of_heat": 2.2}, {"branch": 2, "at": "q = (0, 1/13, 1/3)", "equivalent_wavevectors": 6, "frequency_cm-1": 16, "speed_km_per_s": 2.1, "lifetime_ps": 300, "percent_of_heat": 1.9}, {"branch": 3, "at": "q = (0, 0, 1/3)", "equivalent_wavevectors": 2, "frequency_cm-1": 11, "speed_km_per_s": 4.4, "lifetime_ps": 610, "percent_of_heat": 1.8}, {"branch": 3, "at": "q = (1/13, 0, 1/3)", "equivalent_wavevectors": 6, "frequency_cm-1": 31, "speed_km_per_s": 4.2, "lifetime_ps": 74, "percent_of_heat": 1.8}, {"branch": 1, "at": "q = (0, 1/13, 1/3)", "equivalent_wavevectors": 6, "frequency_cm-1": 15, "speed_km_per_s": 2.1, "lifetime_ps": 270, "percent_of_heat": 1.7}, {"branch": 1, "at": "q = (1/13, 0, 0)", "equivalent_wavevectors": 6, "frequency_cm-1": 12, "speed_km_per_s": 2.0, "lifetime_ps": 240, "percent_of_heat": 1.5}], "heat_capacity_weighted_anharmonic_linewidth_percent_of_frequency": 0.94, "cubic_forces_at_classical_thermal_displacements_percent_of_harmonic": 23, "four_phonon_percent_of_heat_carrying_phonons_scattering": 17, "tunnelling_percent_of_conductivity": 1}, "structure": {"cell": {"a": 4.46, "c": 43.801}, "sites": [["Mg", "3a", 0, 0, 0], ["Mg", "3a", 0, 0, 0.247], ["Mg", "3a", 0, 0, 0.4941], ["Mg", "3a", 0, 0, 0.741], ["Te", "3a", 0, 0, 0.1835], ["Te", "3a", 0, 0, 0.4305], ["Te", "3a", 0, 0, 0.9364], ["Se", "3a", 0, 0, 0.6824]], "relaxed_in": "r²SCAN+rVV10", "starting_structure": "a calculated one from the Alexandria database"}, "ground_state": {"method": "r²SCAN+rVV10", "program": "dft", "energy_above_hull_meV_per_atom": 26, "magnetic_order": "none"}, "notes_on_the_results": {"notes": ["The conductivity would be 22% higher without four-phonon scattering, and 2% lower in the relaxation-time approximation.", "Our own correction for the longest sound waves, which phono3py's mesh samples poorly, gives 7% of the conductivity.", "By the fitted force constants, the lowest optical mode at Γ is 31 cm⁻¹, moving the atoms mostly perpendicular to c, with 75% of its kinetic energy on Te (37% on Te2 and 23% on Te1) and 17% on Mg; and the lowest mode of the waves that double the cell, at q = (0, 0, 3/2), is 18 cm⁻¹, moving the atoms mostly perpendicular to c, with 58% of its kinetic energy on Te (37% on Te2 and 19% on Te3), 24% on Se and 18% on Mg. Under 40 cm⁻¹ the fit can be off by tens of cm⁻¹, and can hide a weak instability.", "A separate calculation of its harmonic spectrum, by frozen waves, found no imaginary mode at its own wavevectors.", "The remaining notes are on the crystal's structure and ground state.", "Another structure of this formula, one from the Materials Project in space group P-4m2, lies 7 meV per atom below the crystal."]}, "run_times": {"this_property": ["Drawing of randomly displaced supercells: 1 s on 4 vCPUs (Intel Xeon).", "r²SCAN+rVV10 single point, 174 runs: from 9 s (40 atoms, 4 k-points) to 34 s (40 atoms, 20 k-points) on 16 vCPUs (AMD EPYC), summing to 45 min.", "r²SCAN DFPT permittivity and Born charges with their ground state (8 atoms, 100 k-points, further k-points of its own for the field's response): 26 s on 16 vCPUs (AMD EPYC).", "phono3py and FourPhonon, phonon Boltzmann transport with three-phonon scattering and randomly sampled four-phonon processes, after a fit of force constants to given forces (8 atoms, 1,521 three-phonon q-points): 2.8 min on 16 vCPUs (AMD EPYC).", "Together these used 13 vCPU-hours."]}}